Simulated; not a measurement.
{"property": "core-level binding energies and their shifts (XPS)", "surface": "hydroxylated monoclinic HfO₂(-111), with 2.3 terminal OH and 2.3 bridging OH per nm²", "species": "CF2 (difluorocarbene), adsorbed whole. Its C is bonded to 1 Hf and 1 O of the surface; 1 of its F is bonded to 1 Hf of the surface. Within the slab 1 Hf–O bond opened.", "structure_from": "r²SCAN+rVV10 in our DFT code relaxed it, after a search with a learned potential. It's the lowest structure found in which the adsorbate stays whole, but the search also met a lower product of a reaction. In that functional it lies at -1.73 eV from the clean slab and the free adsorbate.", "series": ["Core levels after adsorption of CFx on hydroxylated monoclinic HfO₂(-111), with 2.3 terminal OH and 2.3 bridging OH per nm², changing the number of F", "Core levels after adsorption of CF2 on hydroxylated crystalline oxides, changing the oxide", "Core levels after adsorption of CF2 on hydroxylated HfO₂, changing its form and face", "Core levels after adsorption of CF2 on the metals, nitrides and oxides that meet in selective deposition, changing the surface", "Core levels after adsorption of CF2 on monoclinic HfO₂(-111), changing how the surface is ended"], "slab": "The slab was cut from the bulk crystal, with 3 trilayers, of which the lowest is held. Water was split on it, at places that were sought with the learned potential PET-MAD and ranked in r²SCAN+rVV10. Its back has the same ending, which is held too. Here its cell has 12 H, 78 O, 36 Hf, C and 2 F in all, on 1.31 nm², which makes 0.76 of the added species per nm². A terminal OH can lean over to bridge two Hf at almost no change of energy, so an adsorbate can move it. On the like face of ZrO₂ every OH is bridging.", "definition": "A binding energy is the energy that takes one electron out of that atom's core shell, with the other electrons relaxed and the nuclei held, as in the main line of an X-ray photoelectron spectrum (XPS). It counts from the clean face's vacuum level, with the substrate's own lines held where they are on the clean face, as spectra are aligned in practice. A measured spectrum counts from the sample's Fermi level, and so lies several eV lower, so it's the distances between the lines here, the substrate's included, that compare with one. A shift is this line less the other, so that a positive one is a higher binding energy. Its initial-state part is the change in the depth of the shell's Kohn–Sham level without a hole, and its final-state part is the rest, which is negative where the hole is better screened. Satellites, multiplets and vibrations are left out.", "method": "Plane-wave PAW DFT in VASP 6.6.1, in r²SCAN, HSE06 and PBEsol, all on that one structure, with a cutoff of 450 eV, real-space projectors, Gaussian smearing of 0.05 eV, the Γ point, and the Coulomb kernel cut off across the vacuum. The PAW files are H, O, Hf_sv_GW, C and F. Each energy is the difference of two self-consistent total energies, with and without the hole (ΔSCF). The hole is spherical and has no spin, and the rest of the core is frozen. The runs have no spin. The electron leaves the slab. Our own classical correction turns the thin slab, with a hole in every cell, into a thick solid with one hole. It treats the hole as a charge in a layered dielectric (after Komsa and Pasquarello, Phys. Rev. Lett. 110, 095505, 2013), whose permittivity is the slab's own answer to a field in r²SCAN. With a hole the bands' fillings are held, with few or no empty bands, so VASP's warnings of too few bands and of their order are expected. The energy is minimised until a step gains under 3 meV, or for at most 16 steps (twice, if those still gain over 30), in PBEsol from the ground state's orbitals, and then in each other functional from the last one's. That aims at the state which grows out of the ground state, though where the hole pulls an empty level down, electrons can drift into it. Charges are Bader's, from critic2, and count the hole's own. They're only a rough guide to a shift, since a hole makes its atom's basin swell, and the border between two atoms of one element moves easily. So a species' gain of Bader electrons overstates what the hole draws from the slab, most of all where its atom is bonded to the surface. A bond here is a distance within about 0.4 Å of the sum of two covalent radii.", "scale": "The calculation gives only differences, so each functional is made to match one measured line of each element, which no shift depends on: F 1s at 694.31 eV in HF gas (as given by Beach, 1985); C 1s at 290.84 eV in CH4 gas (as given by Wang and Chong, 2025); Hf 4f7/2 at 14.2 eV from the Fermi level in hafnium (as given by the X-Ray Data Booklet), with HSE06 made to match r²SCAN on HfCl4 gas instead; O 1s at 539.9 eV in H2O gas (as given by Ozaki et al., 2016). ", "known_errors": "Our lab check was on OH, water and small molecules on oxides, half of them on TiO₂. r²SCAN missed 14 measured shifts between two lines of one element in one sample by 0.30 eV on average, or 11% of their mean size (HSE06 by 0.31 eV and PBEsol by 0.29 eV), and by 1.1 at most, and had the right sign in 14 of the 14 of 0.2 eV or more. It missed 4 distances between lines of unlike elements by 0.34 eV on average, or 0.16% (HSE06 by 0.26 eV and PBEsol by 0.53 eV), and by 0.5 at most. That met our own marks. It had no case like this one, with such a species on this sort of substrate, so these values' errors may be larger. A transition metal's own line in a compound is less sure: r²SCAN missed 6 measured shifts of Ti, Cr, Fe and Co between gases by 0.45 eV on average, or 18% (HSE06 by 0.30 eV). The scale of Hf is set in a metallic crystal, and carries over to other materials less well. On such scales r²SCAN's binding energies of gases were off from measurements by -0.1 to +0.1 eV for Sn, -1.2 to -0.3 eV for Ti, -1.1 to -0.3 eV for Cr, +0.3 to +0.4 eV for Fe and +0.2 to +0.9 eV for Co (at most 0.3%), and no other element was tested. A distance between such a line and another element's has that error too, and shifts between like compounds should be surer. On the molecules by which we chose the PAW files, r²SCAN's shifts differed on average from those of all-electron PySCF, whose whole core relaxes, by 0.03 eV for F (3%; 8 molecules; 0.01 eV in the final-state part alone), 0.05 eV for C (1%; 10 molecules; 0.03 eV in the final-state part alone), 0.04 eV for Hf (2%; 3 molecules; 0.25 eV in the final-state part alone) and 0.03 eV for O (2%; 8 molecules; 0.05 eV in the final-state part alone). In tests on a few insulators and semiconductors, a line moved by 0.03 eV on average and 0.16 at most with the holes twice as far apart, at the same coverage (21 holes, in PBEsol); by 0.03 eV on average and 0.10 at most with a thicker slab (9 holes, in PBEsol); by 0.01 eV on average and 0.08 at most with a finer k-mesh (15 holes, in PBEsol); by 0.03 eV on average and 0.13 at most with a cutoff of 600 eV and exact projectors (9 holes, in r²SCAN). Between our thin slabs of one compound, the distance of the substrate's own lines from each other varies by up to about 0.4 eV (0.7 in SrTiO₃). No shift of a surface species from a free molecule was checked against measurements, and such a one also has the error of the face's vacuum level. The lines are for this coverage, and include the field of the species in the other cells. In three PBEsol tests outside metals, a quarter of the coverage moved a line by 0.14 to 0.37 eV, or 14 to 27% of the species' change to the vacuum level. A line also depends on its structure: bonds 0.02 Å shorter moved one molecule's Hf 4f by 0.22 eV.", "substrate": {"about": "Its own lines are of a hole on one atom near the clean slab's middle, which is only 5 Å under its outermost atoms, moved by their initial-state shifts to the mean of that element's atoms there.", "binding_energy_eV": {"Hf 4f7/2": {"r²SCAN": 21.33, "HSE06": 21.31, "PBEsol": 20.97}, "O 1s": {"r²SCAN": 535.2, "HSE06": 535.2, "PBEsol": 535.35}}, "standard_deviation_of_those_atoms'_levels_in_r²SCAN_eV": {"Hf": 0.05, "O": 0.21}, "electronic_permittivity_in_the_slab's_middle_in_r²SCAN": 4.4, "change_of_the_vacuum_level_from_the_clean_face's_in_r²SCAN_eV": 0.36}, "lines": [{"line": "F 1s", "atom": "F1", "which_is": "F in CF2, bonded to C, and to Hf of the surface", "atoms_like_it_with_itself": 1, "bond_lengths_ang": {"C": [1.43], "surface Hf": [2.61]}, "height_over_the_clean_face's_outermost_heavy_atom_ang": 0.6, "binding_energy_eV": {"r²SCAN": 690.9, "HSE06": 690.86, "PBEsol": 690.93}, "shifts": [{"from": "free CF2's F bonded to C", "eV": {"r²SCAN": -4.59, "HSE06": -4.6, "PBEsol": -4.6}, "initial-state_part_in_r²SCAN_eV": -2.24, "final-state_part_in_r²SCAN_eV": -2.35}], "in_r²SCAN": {"bader_charge_without_and_with_the_hole_e": [-0.68, 0.03], "species'_gain_of_bader_electrons_with_the_hole": 0.3, "correction_for_the_hole's_images_already_included_eV": 2.5}}, {"line": "C 1s", "atom": "C2", "which_is": "C in CF2, bonded to 2 F, and to O and Hf of the surface", "atoms_like_it_with_itself": 1, "bond_lengths_ang": {"F": [1.36, 1.43], "surface O": [1.39], "surface Hf": [2.35]}, "height_over_the_clean_face's_outermost_heavy_atom_ang": -0.1, "binding_energy_eV": {"r²SCAN": 293.76, "HSE06": 293.98, "PBEsol": 293.74}, "shifts": [{"from": "free CF2's C bonded to 2 F", "eV": {"r²SCAN": -4.43, "HSE06": -4.58, "PBEsol": -4.38}, "initial-state_part_in_r²SCAN_eV": -1.13, "final-state_part_in_r²SCAN_eV": -3.3}], "in_r²SCAN": {"bader_charge_without_and_with_the_hole_e": [1.28, 0.66], "species'_gain_of_bader_electrons_with_the_hole": 0.85, "correction_for_the_hole's_images_already_included_eV": 2.42}}, {"line": "F 1s", "atom": "F3", "which_is": "F in CF2, bonded to C", "atoms_like_it_with_itself": 1, "bond_lengths_ang": {"C": [1.36]}, "height_over_the_clean_face's_outermost_heavy_atom_ang": 1.0, "binding_energy_eV": {"r²SCAN": 691.25, "HSE06": 691.23, "PBEsol": 691.3}, "shifts": [{"from": "free CF2's F bonded to C", "eV": {"r²SCAN": -4.23, "HSE06": -4.23, "PBEsol": -4.23}, "initial-state_part_in_r²SCAN_eV": -2.21, "final-state_part_in_r²SCAN_eV": -2.02}], "in_r²SCAN": {"bader_charge_without_and_with_the_hole_e": [-0.69, 0.04], "species'_gain_of_bader_electrons_with_the_hole": 0.31, "correction_for_the_hole's_images_already_included_eV": 2.56}}, {"line": "Hf 4f7/2", "atom": "Hf4", "which_is": "surface Hf bonded to 5 O, and to C of the species", "atoms_like_it_with_itself": 1, "bond_lengths_ang": {"O": [2.01, 2.06, 2.09, 2.15, 2.26], "species C": [2.35]}, "height_over_the_clean_face's_outermost_heavy_atom_ang": -1.8, "binding_energy_eV": {"r²SCAN": 21.28, "HSE06": 21.27, "PBEsol": 20.94}, "shifts": [{"from": "the substrate's own line", "eV": {"r²SCAN": -0.05, "HSE06": -0.04, "PBEsol": -0.04}, "initial-state_part_in_r²SCAN_eV": -0.11, "final-state_part_in_r²SCAN_eV": 0.06}], "in_r²SCAN": {"bader_charge_without_and_with_the_hole_e": [2.57, 2.66], "correction_for_the_hole's_images_already_included_eV": 2.25}}, {"line": "O 1s", "atom": "O5", "which_is": "surface O bonded to 2 Hf, and to C of the species", "atoms_like_it_with_itself": 1, "bond_lengths_ang": {"Hf": [2.12, 2.26], "species C": [1.39]}, "height_over_the_clean_face's_outermost_heavy_atom_ang": -0.9, "binding_energy_eV": {"r²SCAN": 536.88, "HSE06": 536.88, "PBEsol": 536.96}, "shifts": [{"from": "the substrate's own line", "eV": {"r²SCAN": 1.67, "HSE06": 1.68, "PBEsol": 1.61}, "initial-state_part_in_r²SCAN_eV": 1.08, "final-state_part_in_r²SCAN_eV": 0.59}], "in_r²SCAN": {"bader_charge_without_and_with_the_hole_e": [-1.29, -0.77], "correction_for_the_hole's_images_already_included_eV": 2.35}}, {"line": "Hf 4f7/2", "atom": "Hf6", "which_is": "surface Hf bonded to 6 O, and to F of the species", "atoms_like_it_with_itself": 1, "bond_lengths_ang": {"O": [2.0, 2.06, 2.1, 2.12, 2.18, 2.26], "species F": [2.61]}, "height_over_the_clean_face's_outermost_heavy_atom_ang": -1.6, "binding_energy_eV": {"r²SCAN": 21.69, "HSE06": 21.73, "PBEsol": 21.31}, "shifts": [{"from": "the substrate's own line", "eV": {"r²SCAN": 0.36, "HSE06": 0.42, "PBEsol": 0.34}, "initial-state_part_in_r²SCAN_eV": 0.22, "final-state_part_in_r²SCAN_eV": 0.14}], "in_r²SCAN": {"bader_charge_without_and_with_the_hole_e": [2.67, 2.8], "correction_for_the_hole's_images_already_included_eV": 2.25}}], "agreement_of_the_functionals": {"shifts_whose_sign_they_agree_on": 5, "shifts_whose_sign_they_disagree_on": 0, "other_shifts_within_0.1_eV_of_zero_in_one_or_more": 1, "their_mean_span": "0.06 eV, or 3% of the shifts' mean size"}, "clean_face's_top_atoms'_binding_energies_in_r²SCAN_eV": ["O bonded to H and Hf, 0.0 Å deep: 535.96", "Hf bonded to 7 O, 1.9 Å deep: 21.28", "Hf bonded to 7 O, 2.2 Å deep: 21.59", "O bonded to H and 2 Hf, 0.6 Å deep: 536.22", "O bonded to 3 Hf, 1.3 Å deep: 534.75", "O bonded to 3 Hf, 1.2 Å deep: 535.15", "Hf bonded to 6 O, 1.9 Å deep: 21.52", "O bonded to 4 Hf, 2.8 Å deep: 535.51", "O bonded to 3 Hf, 2.0 Å deep: 534.75", "O bonded to 3 Hf, 1.7 Å deep: 535.11", "O bonded to 3 Hf, 3.2 Å deep: 535.19"], "structure": {"about": "In Å, with z along the outward normal. The atoms with lines are numbered, and the rest of the species and the slab's nearest atoms follow.", "cell_ang": [[11.87, 0.0, 0.0], [-4.945, 11.033, 0.0], [0.0, 0.0, 22.0]], "atoms": ["F1 0.00 0.00 0.00", "C2 -0.83 0.98 -0.63", "F3 -1.61 1.44 0.40", "Hf4 0.04 2.22 -2.42", "O5 -1.60 0.16 -1.44", "Hf6 -0.18 -1.43 -2.18", "O 0.76 -2.33 -3.70", "O 2.00 2.65 -2.24", "O 0.00 1.86 -4.44", "O 0.93 0.27 -2.53", "O -0.50 4.16 -1.85", "O 1.53 -2.17 -1.21", "Hf -3.17 0.52 -2.82", "O -1.16 -3.29 -1.89", "O -2.00 -1.28 -3.38", "O -2.09 2.44 -3.12", "H -2.16 3.74 0.02", "H -3.67 2.29 -0.79", "H 2.02 -1.41 -0.78", "O 2.78 0.11 -0.60", "O -2.91 3.87 -0.57", "O -4.19 1.56 -1.22", "O -4.35 -1.06 -2.34", "Hf 2.53 -3.17 -2.81", "Hf 3.00 0.75 -2.50", "O 1.42 5.03 -3.72", "Hf -3.22 -2.89 -2.51", "Hf -1.78 2.62 -5.28", "Hf -2.58 4.44 -2.47", "O -0.33 -0.75 -5.68"]}, "run_times": ["the ground state of a slab in VASP, in PBEsol and then r²SCAN and then HSE06, with its answer to a field (129 atoms): 3,159 s on 16 vCPUs (AMD EPYC).", "a core hole of a slab in VASP, in PBEsol and then r²SCAN and then HSE06, 6 runs (129 atoms): 1,750 to 2,775 s each on 16 vCPUs (AMD EPYC, Intel Xeon)."]}